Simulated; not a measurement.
{"formula": "La3Cu4Ge4", "space_group": "Immm", "property": "plasma frequency and Fermi velocity", "method": {"name": "r²SCAN", "program": "The DFT code and BoltzTraP2 26.3.1", "known_error": "In our tests on 28 metals, its plasma frequencies missed the measured ones by 13% in the median and were mostly too high, most of all in the magnets Fe and FeSn, at 1.7 and 2.6 times the measured."}, "notes": ["BoltzTraP2 interpolated the bands from 3112 irreducible k-points. The sums over the Fermi surface are at 300 K, without spin–orbit coupling. The plasma frequency is Drude's, unscreened. All electrons are taken to have one mean free path λ, which isn't calculated. Correlations that make electrons heavier are left out."], "caution": "The crystal's structure or ground state is in some doubt; see the notes after the results.", "structure": {"cell": {"a": 4.414, "b": 6.796, "c": 14.53}, "sites": [["La", "2a", 0, 0, 0], ["La", "4j", 0.5, 0, 0.3636], ["Cu", "8l", 0, 0.3191, 0.338], ["Ge", "4h", 0, 0.1843, 0.5], ["Ge", "4i", 0, 0, 0.2157]], "relaxed_in": "r²SCAN", "starting_structure": "a calculated one from the Alexandria database"}, "values": {"plasma_frequency_eV": 2.76, "rms_fermi_velocity_1e5_m_per_s": 4.57, "resistivity_times_mean_free_path_1e-16_ohm_m2": 31.3, "lowest_plasma_frequency_eV": 2.37, "highest_plasma_frequency_eV": 3.4, "resistivity_times_mean_free_path_along_best_axis_1e-16_ohm_m2": 21.3, "resistivity_times_mean_free_path_along_worst_axis_1e-16_ohm_m2": 43.3}, "ground_state": {"method": "r²SCAN", "program": "dft", "energy_above_hull_meV_per_atom": 49, "magnetic_order": "none"}, "notes_on_the_results": {"notes": ["The plasma frequency is 3.40 eV along a, 2.38 along c and 2.37 along b, with a root mean square of 2.76. On their own k-mesh, these sums have 0.28 states per eV and atom at the Fermi level.", "The resistivity times λ is 21.3 × 10⁻¹⁶ Ω m² along a, 39.0 along b and 43.3 along c, with a harmonic mean of 31.3.", "The remaining notes are on the crystal's structure and ground state.", "The crystal lies 49 meV per atom above another structure of this formula, one from OQMD in space group Immm too but with its atoms arranged differently."]}, "run_times": {"this_property": ["r²SCAN single point with band energies, 11 runs (11 atoms, 240 k-points): from 14 s (bands at 77 k-points) to 65 s (bands at 1,173 k-points) on 16 vCPUs (Intel Xeon), summing to 6.9 min.", "BoltzTraP2, band interpolation and Boltzmann transport, 5 runs (11 atoms, 5 bands): from 4 s (77 irreducible k-points) to 65 s (3,112 irreducible k-points) on 4 vCPUs (AMD EPYC), summing to 87 s.", "Together these used 1.9 vCPU-hours."]}}